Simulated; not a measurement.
{"formula": "Cs3Np2Br9", "space_group": "R-3c", "property": "electric field gradients and quadrupole couplings", "method": {"name": "r²SCAN+U (U = 1 eV on Np)", "program": "dft", "known_error": "In our tests on 74 crystals, none a known magnet or with a U, 83 quadrupole couplings lay typically 10% from the measured ones, but small ones can be far off, and in four salts with nearly degenerate d orbitals Fe's Mössbauer splittings were mostly 1.6 to 3 times too large."}, "notes": ["The gradients are for atoms at rest. Vzz is the tensor's principal value of largest size. A coupling is the size of eQVzz/h, for the isotope's tabulated quadrupole moment Q (Stone, IAEA, INDC(NDS)-0833, 2021). A site's number counts its element's sites in the structure's order.", "Spin–orbit coupling is left out, which can move the gradients at and beside Np. In our tests it moved some heavy elements' by next to nothing, and Bi's in Bi₂Se₃ by over half.", "The gradients are those of the magnetic state, whose order, uneven filling of the orbitals or slight distortion can give a site a gradient or an asymmetry that the structure's symmetry forbids. Where it makes a site's atoms differ, the largest is given. An NQR line leaves out the hyperfine field of that order, which would split it.", "The remaining notes are on the crystal's structure and ground state.", "The ground state's moments on neptunium are the spins alone, without the orbital moments that spin–orbit coupling brings. The real moments on neptunium, and their order, may be quite different, or they may vanish.", "r²SCAN+U can choose the wrong magnetic order, or give one to a crystal that really has none."], "caution": "The crystal's structure or ground state is in some doubt; see the notes after the results.", "values": {"sites": {"Cs": {"Vzz_1e21_V_per_m2": -1.98, "asymmetry": 0.13, "isotope": "133Cs", "quadrupole_coupling_size_MHz": 0.164, "highest_NQR_line_MHz": 0.035}, "Np": {"Vzz_1e21_V_per_m2": null}, "Br1": {"Vzz_1e21_V_per_m2": -8.41, "asymmetry": 0.19, "Vzz_axis": "at right angles to c", "isotope": "79Br", "quadrupole_coupling_size_MHz": 62.8, "highest_NQR_line_MHz": 31.6}, "Br2": {"Vzz_1e21_V_per_m2": 4.86, "asymmetry": 0.45, "Vzz_axis": "towards a neighbouring Np", "isotope": "79Br", "quadrupole_coupling_size_MHz": 36.3, "highest_NQR_line_MHz": 18.8}}}, "structure": {"cell": {"a": 13.986, "c": 19.688}, "sites": [["Cs", "18e", 0.3351, 0, 0.25], ["Np", "12c", 0, 0, 0.1468], ["Br", "18e", 0.8424, 0, 0.25], ["Br", "36f", 0.0097, 0.1848, 0.4171]], "relaxed_in": "r²SCAN+U (U = 1 eV on Np)", "starting_structure": "a calculated one from the Alexandria database"}, "ground_state": {"method": "r²SCAN+U", "program": "dft", "energy_above_hull_meV_per_atom": 14, "magnetic_order": "antiferromagnetic"}, "notes_on_the_results": {"notes": ["In 10²¹ V/m², Vzz comes out as +6.64 (asymmetry 0.00) at Np. That isn't given as a value, since the f shell may be partly filled, and this calculation can't be relied on for which of its orbitals are filled.", "By Löwdin's projections, Br1's p orbital along the axis of Vzz holds 1.84 electrons, and the two across it 1.76 each on average; Br2's p orbital along the axis of Vzz holds 1.74 electrons, and the two across it 1.82 each on average. These counts move charge from anions to cations, so they compare only between sites with like neighbours, and to about 0.03 electron. In our tests an imbalance of under 0.2 electron followed the gradient poorly.", "The remaining notes are on the crystal's structure and ground state.", "The electrons with a U may settle in several states, and this is the lowest that a search found in this cell."]}, "run_times": {"this_property": ["r²SCAN+U single point with electric field gradients (28 atoms, 50 k-points, spin-polarised): 2.3 min on 16 vCPUs (Intel Xeon).", "r²SCAN+U single point (28 atoms, 50 k-points, spin-polarised): 2.7 min on 16 vCPUs (Intel Xeon).", "Together these used 80 vCPU-minutes."]}}